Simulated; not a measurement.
{"formula": "C12H10N6", "space_group": "P-1", "property": "effective masses", "method": {"name": "r²SCAN+rVV10 without spin–orbit coupling or phonons, as the bare bands' conductivity masses, averaged over each edge's carriers at 300 K", "program": "The DFT code and BoltzTraP2 26.3.1"}, "notes": ["A carrier's mass is the harmonic mean over directions.", "The distance to the next band is the least at one k-point, among the states within 0.1 eV of the edge.", "Values are capped at 50 mₑ. A heavier mass is only rough, and the interpolation's noise can make it far too light.", "Coordinates of k are in the reciprocal axes of the conventional cell."], "caution": "Some of these results are doubtful; see the notes after them.", "structure": {"cell": {"a": 8.055, "b": 8.182, "c": 8.782, "alpha": 102.57, "beta": 112.11, "gamma": 89.22}, "sites": [["C", "2i", 0.0095, 0.1183, 0.1814], ["C", "2i", 0.0394, 0.1317, 0.7372], ["C", "2i", 0.1022, 0.0207, 0.8412], ["C", "2i", 0.1351, 0.9005, 0.3854], ["C", "2i", 0.1807, 0.1393, 0.3057], ["C", "2i", 0.2115, 0.7891, 0.5008], ["C", "2i", 0.2382, 0.4786, 0.0656], ["C", "2i", 0.3313, 0.6823, 0.7779], ["C", "2i", 0.3409, 0.6471, 0.938], ["C", "2i", 0.3483, 0.567, 0.2257], ["C", "2i", 0.4542, 0.7454, 0.0936], ["C", "2i", 0.4581, 0.7036, 0.2394], ["H", "2i", 0.0355, 0.792, 0.8972], ["H", "2i", 0.12, 0.2427, 0.7502], ["H", "2i", 0.1324, 0.4957, 0.6403], ["H", "2i", 0.1496, 0.3716, 0.049], ["H", "2i", 0.2359, 0.0417, 0.9397], ["H", "2i", 0.2728, 0.2451, 0.3267], ["H", "2i", 0.349, 0.5302, 0.3373], ["H", "2i", 0.4468, 0.931, 0.6098], ["H", "2i", 0.4541, 0.2237, 0.6377], ["H", "2i", 0.4646, 0.148, 0.9021], ["N", "2i", 0.1159, 0.6671, 0.5049], ["N", "2i", 0.2162, 0.5788, 0.627], ["N", "2i", 0.2335, 0.5164, 0.9239], ["N", "2i", 0.2443, 0.0323, 0.4056], ["N", "2i", 0.3918, 0.8202, 0.6099], ["N", "2i", 0.4226, 0.8094, 0.7769]], "relaxed_in": "r²SCAN+rVV10", "starting_structure": "a measured one from the Crystallography Open Database"}, "values": {"electron_mass_mₑ": 2.2, "electron_masses_by_direction_mₑ": {"at 24° from [01−1]": 0.9, "at 12° from [1−1−1]": 3.6, "at 21° from [111]": "over 50"}, "electron_density_of_states_mass_mₑ": 5.4, "effective_density_of_conduction_states_at_300_K_per_cm3": 3.2e+20, "conduction_bottom_at": "near k = (−0.18, 0.25, 0.49)", "distance_to_the_next_conduction_band_eV": 0.03, "hole_mass_mₑ": 12, "hole_masses_by_direction_mₑ": {"at 3° from c": 4.5, "at 13° from the normal to the bc plane": 42, "at 9° from the normal to the ac plane": "over 50"}, "hole_density_of_states_mass_mₑ": 11, "effective_density_of_valence_states_at_300_K_per_cm3": 9.7e+20, "valence_top_at": "near k = (0.03, −0.29, 0.05)", "distance_to_the_next_valence_band_eV": 0.0}, "ground_state": {"method": "r²SCAN+rVV10", "program": "dft", "energy_above_hull_meV_per_atom": 268, "magnetic_order": "none"}, "notes_on_the_results": {"notes": ["Electrons, whose edge lies at a point near k = (−0.18, 0.25, 0.49): 0.90 mₑ at 24° from [01−1], 3.61 at 12° from [1−1−1] and 100 at 21° from [111], with a harmonic mean of 2.15. Their density-of-states mass, with all bands and valleys, is 5.42 mₑ. At the edge's own wavevector, the next band lies 0.26 eV higher. Among the states within 0.1 eV of the edge, that vertical distance falls to about 0.03 eV.", "Holes, whose edge lies at a point near k = (0.03, −0.29, 0.05): 4.46 mₑ at 3° from c, 41.6 at 13° from the normal to the bc plane and 86 at 9° from the normal to the ac plane, with a harmonic mean of 11.6. Their density-of-states mass, with all bands and valleys, is 11.5 mₑ. At the edge's own wavevector, the next band lies 0.09 eV lower. Among the states within 0.1 eV of the edge, that vertical distance falls to zero.", "HSE06 puts the valence top at Γ, so the holes' masses may differ from these.", "A check of the slopes at some points suggests that the interpolation makes the electrons about 8% too heavy.", "The remaining notes are on the crystal's structure and ground state.", "In our tests on crystals of molecules, so narrow a gap in r²SCAN+rVV10 was typically 25 to 40% narrower than HSE06's, which may itself be too narrow."], "on_the_method": {"known_error": "We have no test on crystals of molecules or on bands as narrow as its holes', whose masses depend strongly on the functional, and whose real carriers often hop as small polarons."}}, "run_times": {"this_property": ["r²SCAN+rVV10 single point with band energies, 7 runs (56 atoms, 3×3×3 k-mesh): from 14 s (bands at 14 k-points) to 59 s (bands at 320 k-points) on 16 vCPUs, summing to 3.6 min.", "BoltzTraP2, band interpolation and Boltzmann transport (56 atoms, 5 bands, 598 irreducible k-points): 23 s on 4 vCPUs (Intel Xeon).", "Together these used 59 vCPU-minutes."]}}